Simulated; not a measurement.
{"formula": "YPt2B", "space_group": "P6_222", "property": "surface energy and work function", "of": {"face": "(1 0 -1 1)", "termination": "half a plane of Y, with YPt at 0.69 Å beneath it as cut"}, "method": {"name": "r²SCAN on a slab", "program": "dft", "known_error": "In our r²SCAN tests, work functions were 0.2 eV too low on average and up to 0.7 (37 faces of 16 crystals), and five elements' mean surface energies within 21% of measurement; compounds' are untested."}, "notes": ["The surface stress is rough: in our test on one face of a metal, it went from 0.8 to 1.9 N/m with the mesh and the thickness.", "The cut leaves half of one plane on each side, and a face that ends in a whole plane can have very different values.", "The cut breaks 26.6 Y–Pt (3.01 to 3.20 Å), 8.2 Y–B (2.97 Å), 6.1 Pt–Pt (2.81 to 3.00 Å) and 4.1 Pt–B (2.08 Å) bonds per nm², for the two new faces together.", "The slab is bare and stoichiometric. A learned potential (PET-OMat) chose its cut and starting positions, from which r²SCAN relaxed it. A reconstruction may have been missed, and no other thickness was tried.", "The values leave out spin–orbit coupling."], "structure": {"cell": {"a": 5.322, "c": 7.963}, "sites": [["Y", "3c", 0.5, 0, 0], ["Pt", "6i", 0.1525, 0.305, 0], ["B", "3d", 0.5, 0, 0.5]], "relaxed_in": "r²SCAN", "starting_structure": "a calculated one from the Materials Project", "slab": {"atoms": 72, "thickness_A": 12.0, "surface_cell": {"a": 5.32, "b": 18.4, "gamma": 90.0}}}, "values": {"surface_energy_J_per_m2": 1.84, "work_function_eV": 3.11, "tensile_surface_stress_averaged_over_directions_N_per_m": 1.5, "outer_atoms_move_out_from_slab_middle_A": {"Y": -0.23}}, "ground_state": {"method": "r²SCAN", "program": "dft", "energy_above_hull_meV_per_atom": 0, "magnetic_order": "none"}, "notes_on_the_results": {"notes": ["Another cut of this face gives 1.85 J/m², as the mean of its two sides."]}, "run_times": {"this_property": ["The learned potential PET-OMat, first guess at the structure, which DFT may not use (12 atoms): 8 s on 4 vCPUs (AMD EPYC).", "The learned potential PET-OMat, screening and relaxations of candidate slabs, 4 runs (at most 112 atoms): from 44 s (1 face) to 2.4 min (13 faces) on 16 vCPUs, summing to 5.8 min.", "r²SCAN relaxation in a fixed cell, 5 runs (cell with vacuum): from 66 s (36 atoms, 28 k-points, 5 steps) to 2.7 min (72 atoms, 16 k-points, 7 steps) on 16 vCPUs, summing to 9.7 min.", "r²SCAN single point, 7 runs: from 21 s (12 atoms, 1,089 k-points) to 7.9 min (72 atoms, 42 k-points, cell with vacuum) on 16 vCPUs, summing to 20 min.", "r²SCAN single point (12 atoms, 1,122 k-points): 5.2 min on 4 vCPUs (Intel Xeon Platinum 8488C).", "r²SCAN relaxation in a fixed cell, 2 runs (cell with vacuum, 5 steps): 82 s (48 atoms, 28 k-points) and 3.5 min (72 atoms, 14 k-points) on 16 vCPUs (AMD EPYC).", "r²SCAN single point, 2 runs: 7 s (72 atoms, 33 k-points, cell with vacuum) and 8 s (24 atoms, 561 k-points) on one H100 GPU.", "r²SCAN single point, 3 runs: from 3.6 min (48 atoms, 66 k-points, cell with vacuum) to 6.2 min (24 atoms, 594 k-points) on 4 vCPUs, summing to 14 min.", "r²SCAN single point (12 atoms, 1,155 k-points): 71 s on 16 vCPUs (Intel Xeon).", "Together these used 12 vCPU-hours and 15 s of an H100.", "These runs were for 7 cuts of its faces together."]}}